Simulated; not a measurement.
{"formula": "CuAlOTe", "space_group": "P4/nmm", "property": "surface energy and work function", "of": {"face": "(2 1 0)", "termination": "Te (out of CuAlOTe), with CuAlO (out of CuAlOTe) at 0.80 Å and CuAlOTe at 1.61 Å beneath it as cut"}, "method": {"name": "r²SCAN on a slab", "program": "dft"}, "notes": ["The cut isn't flat, but goes round some atoms.", "The cut breaks 7.6 Al–O (1.95 Å), 7.6 Cu–Te (2.62 Å) and 5.1 Cu–Cu (2.54 Å) bonds per nm², besides 10.1 Al–Te (3.39 Å) contacts, for the two new faces together.", "The slab is bare and stoichiometric. A learned potential (PET-OMat) chose its cut and starting positions, from which r²SCAN relaxed it, with its middle held.", "The values leave out spin–orbit coupling.", "The remaining notes are on the crystal's structure and ground state.", "r²SCAN can give a metal moments that are too large, or that the real one lacks, and can choose the wrong order."], "caution": "The crystal's structure or ground state is in some doubt; see the notes after the results.", "values": {"surface_energy_J_per_m2": null, "work_function_eV": null}, "structure": {"origin_choice": 2, "cell": {"a": 3.589, "c": 9.829}, "sites": [["Cu", "2a", 0.75, 0.25, 0], ["Al", "2c", 0.25, 0.25, 0.4222], ["O", "2b", 0.75, 0.25, 0.5], ["Te", "2c", 0.25, 0.25, 0.8064]], "relaxed_in": "r²SCAN", "starting_structure": "a calculated one from the Open Quantum Materials Database", "slab": {"atoms": 56, "thickness_A": 11.2, "surface_cell": {"a": 8.03, "b": 9.83, "gamma": 90.0}}}, "ground_state": {"method": "r²SCAN", "program": "dft", "energy_above_hull_meV_per_atom": 462, "magnetic_order": "ferromagnetic"}, "notes_on_the_results": {"notes": ["The slab, or the cell that it's set against, may not have kept the crystal's state of spins and orbitals. The relaxed slab lies lower in energy than the crystal. So its figures are unreliable, and none is given as a value.", "The remaining notes are on the crystal's structure and ground state.", "The moments vanish in a run with spin–orbit coupling, so the magnetic order that is given may exist only without it."], "on_the_method": {"known_error": "None applies, since it gives no value."}}, "run_times": {"this_property": ["The learned potential PET-OMat, first guess at the structure, which DFT may not use (8 atoms): 10 s on 4 vCPUs (AMD EPYC).", "The learned potential PET-OMat, screening and relaxations of candidate slabs, 4 runs (at most 96 atoms): from 76 s (1 face) to 12 min (12 faces) on 16 vCPUs (AMD EPYC), summing to 17 min.", "r²SCAN relaxation in a fixed cell, 2 runs (56 atoms, 20 k-points, spin-polarised, cell with vacuum, 9 steps): 11 to 12 s each on one H100 GPU.", "r²SCAN relaxation in a fixed cell, 2 runs (56 atoms, 20 k-points, spin-polarised, cell with vacuum, 9 steps): 4.0 min each on 16 vCPUs (AMD EPYC).", "r²SCAN single point, 2 runs: 5 s (56 atoms, 42 k-points, cell with vacuum) and 7 s (8 atoms, 1,722 k-points, spin-polarised) on one H100 GPU.", "r²SCAN single point, 3 runs: from 47 s (8 atoms, 1,722 k-points) to 2.4 min (8 atoms, 1,722 k-points, spin-polarised) on 16 vCPUs, summing to 5.4 min.", "r²SCAN single point (8 atoms, 1,722 k-points): 2.7 min on 4 vCPUs (Intel Xeon 6975P-C).", "r²SCAN relaxation in a fixed cell (32 atoms, 33 k-points, spin-polarised, cell with vacuum, 12 steps): 1.8 min on 16 vCPUs (AMD EPYC).", "r²SCAN single point, 2 runs (spin-polarised): 49 s (8 atoms, 1,840 k-points) and 2.0 min (32 atoms, 80 k-points, cell with vacuum) on 16 vCPUs.", "Together these used 9.4 vCPU-hours and 35 s of an H100.", "These runs were for 3 cuts of its faces together."]}}